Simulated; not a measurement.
{"formula": "InGaO3", "space_group": "P6_3/mmc", "property": "spin–orbit splittings at the band edges", "method": {"name": "r²SCAN with spin–orbit coupling", "program": "dft", "known_error": "In our tests on 11 semiconductors with no atom heavier than tellurium, r²SCAN's split-off energies were typically 5% under the measured ones (in Carrier and Wei, arXiv:cond-mat/0403409), while its gaps are usually too narrow, and its spin splittings have had only one test against measurement (Sakano et al., arXiv:1205.3005)."}, "notes": ["The bands, and so the gap, were made self-consistent with spin–orbit coupling, with no atom moved.", "The crystal has an inversion, which with time reversal keeps every level twofold, so no band's spins are split.", "Coordinates of k are in the reciprocal axes of the conventional cell.", "The remaining notes are on the crystal's structure and ground state.", "The gap of an oxide of Zn, Cd, In or tetravalent Sn in r²SCAN is often half the real one."], "structure": {"cell": {"a": 3.321, "c": 12.046}, "sites": [["In", "2a", 0, 0, 0], ["Ga", "2c", "1/3", "2/3", 0.25], ["O", "2b", 0, 0, 0.25], ["O", "4f", "1/3", "2/3", 0.0875]], "relaxed_in": "r²SCAN", "starting_structure": "a measured one from the Crystallography Open Database"}, "values": {"r²SCAN_gap_without_the_coupling_eV": 2.22, "r²SCAN_gap_with_the_coupling_eV": 2.22, "valence_top_at": "near k = (0.25, 0, 0)", "conduction_bottom_at": "Γ", "valence_spin_splitting_meV": 0, "valence_spin_splitting_coefficient_α_eV_Å": 0, "conduction_spin_splitting_meV": 0, "conduction_spin_splitting_coefficient_α_eV_Å": 0}, "measured": ["Measured on GaInO3 (β-Ga2O3 type, C2/m): band gap 3.3 eV (approximate)."], "ground_state": {"method": "r²SCAN", "program": "dft", "energy_above_hull_meV_per_atom": 0, "magnetic_order": "none"}, "notes_on_the_results": {"notes": ["Without the coupling, neither edge is a threefold level that lies clear of the other bands, so no split-off energy is given."]}, "run_times": {"this_property": ["r²SCAN+SOC single point with band energies (10 atoms, 98 k-points, with a search for the band edges): 25 s on 16 vCPUs (AMD EPYC)."]}}